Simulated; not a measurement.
{"formula": "Na3PS4", "space_group": "P-42_1c", "property": "Bader charges", "method": {"name": "r²SCAN, with Bader's analysis of the density", "program": "our DFT code", "known_error": "In our tests on over 100 crystals, our DFT code's and VASP's mean charges of an element differed by 0.01 e in the median, and by about 0.3 e at most, in perchlorates, where our DFT code's match a calculation with all the electrons."}, "notes": ["A Bader charge is not an oxidation state: in a salt it's usually smaller, and in an alloy it also counts how the atoms share the space.", "Our own script averages the atoms' charges, and gives any maximum of the density on a bond between two like atoms of a non-metal or metalloid to those atoms.", "The remaining notes are on the crystal's structure and ground state.", "The gap in r²SCAN is typically 20 to 30% too narrow, by our tests."], "structure": {"cell": {"a": 6.925, "c": 7.114}, "sites": [["Na", "2a", 0, 0, 0], ["Na", "4d", 0, 0.5, 0.0844], ["P", "2b", 0, 0, 0.5], ["S", "8e", 0.151, 0.1914, 0.3349]], "relaxed_in": "r²SCAN", "starting_structure": "a measured one from the Crystallography Open Database"}, "values": {"mean_charges_e": {"Na": 0.87, "P": 1.5, "S": -1.03}, "mean_basin_volumes_Å3": {"Na": 9.9, "P": 10.3, "S": 32.7}}, "ground_state": {"method": "r²SCAN", "program": "our DFT code", "energy_above_hull_meV_per_atom": 0, "magnetic_order": "none"}, "notes_on_the_results": {"notes": ["The remaining notes are on the crystal's structure and ground state.", "An estimate puts this formula's other structure higher. It rests on a stored DFT result in our DFT code's r²SCAN+rVV10, shifted by a fit to the scale of our DFT code's r²SCAN. Only the shift depends on a structure that a learned potential relaxed."]}, "run_times": {"this_property": ["Our DFT code, r²SCAN single point with Bader charges (16 atoms, 108 k-points): 19 s on 4 vCPUs (AMD EPYC)."]}}